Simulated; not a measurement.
{"series": "Ta on In's site in different crystals", "what_changes": "the host, in order of its band gap", "about": "These values are gathered from the members' own records, and the series may have further members that aren't given here. A pair of members is compared in the methods that have both. The methods disagree on it if two put it in opposite orders, each by more than any stated margin, and it's otherwise too close to tell if one is within that margin. Signs are counted likewise. A percentage is null where the mean size is within the margin. Agreement between methods doesn't show that they're right.", "quantities": [{"quantity": "the donor level, at which it stops being positive, in eV below the conduction-band bottom", "methods_and_checks": ["Each member is one guest atom in a supercell at one k-point, corrected for the cell's size, and usually by a larger cell in r²SCAN, which in narrow gaps has four. With VASP its structures were searched for in PBEsol and relaxed in r²SCAN, with rVV10 where that is named. The hybrids HSE06 and DD-RSH-CAM, in our DFT code, start mainly from those and from each other's, and r²SCAN's levels are set against HSE06's band edges, so the three aren't independent. Spin–orbit coupling is left out. Where an element has several sites, members may be on different ones. A value that isn't settled is left out, and the members' own records have further doubts. On 104 measured levels r²SCAN was 14% of the gap off on average, which passed our mark. It missed on 3d metals on a site and in Ge. On 105 measured levels HSE06 was 13% of the gap off on average, which passed our mark. It missed on 3d metals on a site, on interstitials and in Ge. On 98 measured levels DD-RSH-CAM was 16% of the gap off on average, which passed our mark. It missed on 3d metals on a site, on interstitials, in Ge, on single acceptors, on interstitial hydrogen and on 3d metals. The tests of the method as it's run here weren't blind: the calculation, and our rules for which values count, were refined after results on those cases had been seen, though nothing was fitted to them. In earlier blind tests against measurement, all three passed our mark on hydrogen and missed it on single donors, and r²SCAN passed it on 3d metals and missed it on single acceptors. A level in the gap is never negative, so the tally of signs says nothing here."], "members": [{"member": "InN (P6_3mc)", "note": "A hydrogen-like model gives it in each method.", "r²SCAN": 0.01, "HSE06": 0.0, "DD-RSH-CAM": 0.0}, {"member": "InSb (F-43m)", "r²SCAN+rVV10": 0.14, "HSE06": 0.22, "DD-RSH-CAM": 0.32}, {"member": "In3AlAs4 (P-43m)", "r²SCAN+rVV10": 0.18, "HSE06": 0.19, "DD-RSH-CAM": 0.31}, {"member": "InP (F-43m)", "r²SCAN+rVV10": 0.5, "HSE06": 0.5, "DD-RSH-CAM": 0.51}, {"member": "In2O3 (Ia-3)", "note": "A hydrogen-like model gives it in each method.", "r²SCAN": 0.03, "HSE06": 0.03, "DD-RSH-CAM": 0.03}, {"member": "ZnInGaO4 (R3m)", "note": "A hydrogen-like model gives it in each method.", "r²SCAN": 0.03, "HSE06": 0.03, "DD-RSH-CAM": 0.03}, {"member": "InAl3As4 (P-43m)", "r²SCAN": 1.16, "HSE06": 1.2, "DD-RSH-CAM": 1.31}, {"member": "InAlP2 (P-4m2)", "r²SCAN": 1.07, "HSE06": 1.09, "DD-RSH-CAM": 1.16}, {"member": "InAl3P4 (P-43m)", "r²SCAN": 1.1, "HSE06": 1.15, "DD-RSH-CAM": 1.25}, {"member": "InAl7N8 (Cm)", "r²SCAN": 0.34, "HSE06": 0.4, "DD-RSH-CAM": 0.54}], "agreement": {"margin": 0.05, "all methods": {"on_each_member's_sign": {"agree": 7, "disagree": 0, "too_close_to_tell": 3}, "on_each_pair's_order": {"agree": 38, "disagree": 0, "too_close_to_tell": 7}}, "DD-RSH-CAM against HSE06": {"on_each_member's_sign": {"agree": 7, "disagree": 0, "too_close_to_tell": 3}, "on_each_pair's_order": {"agree": 39, "disagree": 0, "too_close_to_tell": 6}, "mean_difference": 0.065, "mean_absolute_difference_as_percent_of_the_mean_size": 13.5, "mean_absolute_difference_in_changes_between_members_as_percent_of_their_mean_size": 11.8}, "r²SCAN against HSE06": {"on_each_member's_sign": {"agree": 4, "disagree": 0, "too_close_to_tell": 3}, "on_each_pair's_order": {"agree": 16, "disagree": 0, "too_close_to_tell": 5}, "mean_difference": -0.0229, "mean_absolute_difference_as_percent_of_the_mean_size": 4.6, "mean_absolute_difference_in_changes_between_members_as_percent_of_their_mean_size": 5.1}, "r²SCAN+rVV10 against HSE06": {"on_each_member's_sign": {"agree": 3, "disagree": 0}, "on_each_pair's_order": {"agree": 2, "disagree": 0, "too_close_to_tell": 1}, "mean_difference": -0.03, "mean_absolute_difference_as_percent_of_the_mean_size": 9.9, "mean_absolute_difference_in_changes_between_members_as_percent_of_their_mean_size": 25.8}}}, {"quantity": "the acceptor level, at which it turns negative, in eV above the valence-band top", "methods_and_checks": ["Each member is one guest atom in a supercell at one k-point, corrected for the cell's size, and usually by a larger cell in r²SCAN, which in narrow gaps has four. With VASP its structures were searched for in PBEsol and relaxed in r²SCAN, with rVV10 where that is named. The hybrids HSE06 and DD-RSH-CAM, in our DFT code, start mainly from those and from each other's, and r²SCAN's levels are set against HSE06's band edges, so the three aren't independent. Spin–orbit coupling is left out. Where an element has several sites, members may be on different ones. A value that isn't settled is left out, and the members' own records have further doubts. On 104 measured levels r²SCAN was 14% of the gap off on average, which passed our mark. It missed on 3d metals on a site and in Ge. On 105 measured levels HSE06 was 13% of the gap off on average, which passed our mark. It missed on 3d metals on a site, on interstitials and in Ge. On 98 measured levels DD-RSH-CAM was 16% of the gap off on average, which passed our mark. It missed on 3d metals on a site, on interstitials, in Ge, on single acceptors, on interstitial hydrogen and on 3d metals. The tests of the method as it's run here weren't blind: the calculation, and our rules for which values count, were refined after results on those cases had been seen, though nothing was fitted to them. In earlier blind tests against measurement, all three passed our mark on hydrogen and missed it on single donors, and r²SCAN passed it on 3d metals and missed it on single acceptors. A level in the gap is never negative, so the tally of signs says nothing here."], "members": [{"member": "InN (P6_3mc)", "note": "None is counted, though there may be one, in each method."}, {"member": "InSb (F-43m)", "note": "None was found in each method."}, {"member": "InAs (F-43m)", "note": "None is counted, though there may be one, in each method."}, {"member": "In3AlAs4 (P-43m)", "note": "None was found in each method."}, {"member": "InP (F-43m)", "note": "None was found in each method."}, {"member": "In2O3 (Ia-3)", "note": "None is counted, though there may be one, in each method."}, {"member": "ZnInGaO4 (R3m)", "note": "None is counted, though there may be one, in each method."}, {"member": "InAl3As4 (P-43m)", "note": "None was found in r²SCAN and HSE06.", "DD-RSH-CAM": 2.23}, {"member": "InAlP2 (P-4m2)", "note": "None was found in r²SCAN.", "HSE06": 2.27, "DD-RSH-CAM": 2.32}, {"member": "InAl3P4 (P-43m)", "note": "None was found in r²SCAN and HSE06.", "DD-RSH-CAM": 2.54}, {"member": "InAl7N8 (Cm)", "note": "None was found in r²SCAN and HSE06.", "DD-RSH-CAM": 5.18}]}, {"quantity": "formation energy from the elements at 0 K, with the Fermi level in mid-gap, in eV", "methods_and_checks": ["The guest comes from its element at 0 K, and any atom that it replaces returns to its own, so no compound limits their chemical potentials. The Fermi level is in the middle of HSE06's gap, and each method has its own lowest charge there. The elements have r²SCAN's structures and magnetic orders in each method, but for weak moments and moves worth under 0.05 eV, and any change that r²SCAN found in a larger supercell is added in each. Unless it's noted otherwise, the r²SCAN and rev-vdW-DF2 values are VASP's, shifted by our DFT code's difference from it on single points in r²SCAN. The HSE06 value comes from the same code and supercells as its levels, with no dispersion forces. The rev-vdW-DF2 value comes from single points in VASP on r²SCAN's structures and spins, at each charge within 0.5 eV of the lowest in r²SCAN. HSE06's and rev-vdW-DF2's formation energies haven't been checked against measurements."], "members": [{"member": "InN (P6_3mc)", "note": "HSE06's value rests on elemental Ta, and a hybrid is poorly suited to a metal with partly filled d bands.", "r²SCAN": -5.02, "HSE06": -5.05, "rev-vdW-DF2": -4.8}, {"member": "InSb (F-43m)", "note": "The charge in mid-gap is +1 in r²SCAN+rVV10, 0 in HSE06, +1 in rev-vdW-DF2. HSE06's value rests on elemental Ta, and a hybrid is poorly suited to a metal with partly filled d bands.", "r²SCAN+rVV10": 2.57, "HSE06": 2.56, "rev-vdW-DF2": 2.49}, {"member": "InAs (F-43m)", "note": "HSE06's value rests on elemental Ta, and a hybrid is poorly suited to a metal with partly filled d bands.", "r²SCAN+rVV10": 1.38, "HSE06": 1.37, "rev-vdW-DF2": 1.2}, {"member": "In3AlAs4 (P-43m)", "note": "The charge in mid-gap is +1 in r²SCAN+rVV10, +1 in HSE06, +2 in rev-vdW-DF2. HSE06's value rests on elemental Ta, and a hybrid is poorly suited to a metal with partly filled d bands.", "r²SCAN+rVV10": 1.72, "HSE06": 1.63, "rev-vdW-DF2": 1.67}, {"member": "InP (F-43m)", "note": "HSE06's value rests on elemental Ta, and a hybrid is poorly suited to a metal with partly filled d bands.", "r²SCAN+rVV10": 1.28, "HSE06": 1.22, "rev-vdW-DF2": 1.25}, {"member": "In2O3 (Ia-3)", "note": "HSE06's value rests on elemental Ta, and a hybrid is poorly suited to a metal with partly filled d bands.", "r²SCAN": -6.34, "HSE06": -6.5, "rev-vdW-DF2": -6.29}, {"member": "ZnInGaO4 (R3m)", "note": "HSE06's value rests on elemental Ta, and a hybrid is poorly suited to a metal with partly filled d bands.", "r²SCAN": -4.95, "HSE06": -5.23, "rev-vdW-DF2": -4.97}, {"member": "InAl3As4 (P-43m)", "note": "The charge in mid-gap is 0 in r²SCAN, 0 in HSE06, +1 in rev-vdW-DF2. HSE06's value rests on elemental Ta, and a hybrid is poorly suited to a metal with partly filled d bands.", "r²SCAN": 2.26, "HSE06": 2.21, "rev-vdW-DF2": 2.41}, {"member": "InAlP2 (P-4m2)", "note": "HSE06's value rests on elemental Ta, and a hybrid is poorly suited to a metal with partly filled d bands.", "r²SCAN": 1.6, "HSE06": 1.6, "rev-vdW-DF2": 1.67}, {"member": "InAl3P4 (P-43m)", "note": "HSE06's value rests on elemental Ta, and a hybrid is poorly suited to a metal with partly filled d bands.", "r²SCAN": 1.7, "HSE06": 1.7, "rev-vdW-DF2": 1.78}, {"member": "InAl7N8 (Cm)", "note": "HSE06's value rests on elemental Ta, and a hybrid is poorly suited to a metal with partly filled d bands.", "r²SCAN": -2.07, "HSE06": -2.0, "rev-vdW-DF2": -1.95}], "agreement": {"margin": 0.1, "all methods": {"on_each_member's_sign": {"agree": 11, "disagree": 0}, "on_each_pair's_order": {"agree": 49, "disagree": 0, "too_close_to_tell": 6}}, "rev-vdW-DF2 against HSE06": {"on_each_member's_sign": {"agree": 11, "disagree": 0}, "on_each_pair's_order": {"agree": 50, "disagree": 0, "too_close_to_tell": 5}, "mean_difference": 0.0864, "mean_absolute_difference_as_percent_of_the_mean_size": 4.6, "mean_absolute_difference_in_changes_between_members_as_percent_of_their_mean_size": 4.2}, "r²SCAN against HSE06": {"on_each_member's_sign": {"agree": 7, "disagree": 0}, "on_each_pair's_order": {"agree": 19, "disagree": 0, "too_close_to_tell": 2}, "mean_difference": 0.0643, "mean_absolute_difference_as_percent_of_the_mean_size": 2.4, "mean_absolute_difference_in_changes_between_members_as_percent_of_their_mean_size": 3.0}, "r²SCAN+rVV10 against HSE06": {"on_each_member's_sign": {"agree": 4, "disagree": 0}, "on_each_pair's_order": {"agree": 5, "disagree": 0, "too_close_to_tell": 1}, "mean_difference": 0.0425, "mean_absolute_difference_as_percent_of_the_mean_size": 2.5, "mean_absolute_difference_in_changes_between_members_as_percent_of_their_mean_size": 6.8}}}]}